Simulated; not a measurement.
{"property": "adsorption energy", "adsorbate": "N", "adsorbate_name": "nitrogen atom", "adsorbate_formula": "N", "surface": "bare Cu(111)", "series": ["Adsorption of single atoms on bare Cu(111), changing the element", "Adsorption of NHx on bare Cu(111), changing the number of H", "Adsorption of N on the close-packed faces of bare metals, changing the metal", "Adsorption of N on bare Cu, changing the face", "Adsorption of N on the metals, nitrides and oxides that meet in selective deposition, changing the surface"], "definition": "The energy of the slab with one adsorbate, less those of the relaxed clean slab and the free adsorbate, so that a negative one means binding. It has no zero-point, thermal or spin–orbit term.", "method": "Plane-wave PAW DFT, with a dipole correction and Gaussian smearing of 0.2 eV, extrapolated to none. r²SCAN+rVV10 relaxed the slabs at a cutoff of 570 eV with a shifted 2×2 mesh, and their energies are single points with a shifted 4×4 mesh. rev-vdW-DF2, vdW-DF2 and RPBE each relaxed the lowest structure and its references again, with no search of its own (so a looser form may be lower in it) and with the slab scaled to its own lattice, at 510 eV (570 for vdW-DF2). The free adsorbate is in a box, at Γ with 0.01 eV of smearing. The DFT code's cutoffs are the middle of a smooth edge, and its single points have its search for lower electronic states. The slab's runs have no spin, and that with the adsorbate was tested for a magnetic state.", "slab": "The slab was cut from the bulk crystal, with 4 atomic layers. The lowest 2 are held at the bulk's places. Its cell has 64 Cu, and one adsorbate on one side, which is 1.14 per nm².", "search": "The learned potential PET-MAD with D3 and another learned potential proposed poses from 128 starts and 8 further moves. DFT took a few steps in 3 trials, and went on to relax 2. The search didn't look for reactions with the surface or for sites beneath it, which may lie lower. Starts were put in contact, so a barrier may lie between the gas and a structure here.", "known_errors": "Against 21 measured energies of atoms, CH₃, CO and NO on late transition metals, most at a higher coverage than ours, r²SCAN+rVV10 failed our check. It missed them by 0.55 eV on average (23% of their mean), always binding too strongly, and changes between like cases by 0.14 eV (38%). The other methods' errors in the energies were 20% in rev-vdW-DF2, 8% in vdW-DF2 and 8% in RPBE. For CO and NO alone r²SCAN+rVV10's error was 51%, and it put CO on another site on 4 of 5 metals where it is measured on top. Against the RPA on its own structures, on Cu, Ru, Mo and TiN, r²SCAN+rVV10 bound molecules more strongly by 0.42 eV on average (44%, in 38 cases), and atoms and radicals by 0.45 eV (12%, in 17). rev-vdW-DF2 did so by 21% and 13%. In 70 random cases, two searches that were at least as thorough as this one differed by over 0.05 eV in five (by up to 1.2 eV, or about 50%), and in a sixth only one of them found a minimum with the molecule whole. So a lower structure is missed in a few per cent or more. In 25 cases, 1.3 to 2 times the area moved the energy by 0.02 eV on average (1%), and 0.19 at most. On ten metallic faces two more held layers moved CO's and O's energies by 0.06 eV on average (2%), and by 0.13 at most.", "adsorption_energy_eV": {"r²SCAN+rVV10": -3.61, "rev-vdW-DF2": -3.87, "vdW-DF2": -3.54, "RPBE": -3.46}, "the_same_from_half_of_N2_eV": {"r²SCAN+rVV10": 1.18, "rev-vdW-DF2": 1.28, "vdW-DF2": 1.58, "RPBE": 1.6}, "in_r²SCAN+rVV10": {"geometry": {"about": "A bond here is a distance within 0.4 Å of the sum of two covalent radii, or 0.3 Å with H.", "binding": "It is bonded to 3 Cu of the surface, in a hollow with no atom of the next layer beneath it.", "bonds_to_the_surface": {"adsorbate N to surface Cu": {"ang": [1.82, 1.82, 1.82], "bond_index_ICOBI": [0.46, 0.46, 0.46]}}, "height_of_its_lowest_N_over_the_outermost_Cu_ang": 1.05, "largest_move_in_the_slab_but_for_H_ang": {"Cu": 0.13}, "shortest_distance_to_its_periodic_images_ang": 10.07}, "parts_of_the_energy_eV": {"straining_the_slab": 0.14, "joining_the_two_in_those_shapes": -3.75}, "rVV10's_term_within_the_whole_eV": -0.11, "bader_charges_e": {"net_on_the_adsorbate's_atoms": -0.97, "at_its_closest_bonds_before_and_after": {"surface Cu": [-0.03, 0.24]}}, "work_function_clean_and_covered_eV": [4.93, 5.16], "d_band_centre_of_the_clean_site_from_the_fermi_level_eV": {"Cu": -2.6}, "moments_muB": {"free_adsorbate": 3.0, "clean_slab": 0.0, "slab_with_the_adsorbate": 0.0, "of_which_on_the_adsorbate_by_hirshfeld": 0.0}, "vibrations": {"about": "Harmonic and unscaled. The slab is fixed but for atoms bonded to the adsorbate (unless 6.5 or more times as heavy as their partner), so some modes are partly the slab's. The zero-point change is with all of it fixed. The adsorbed list has only modes with over 12% of their kinetic energy on the adsorbate. Modes against the surface are rough, and those under 100 cm⁻¹ aren't listed.", "adsorbed_per_cm": [558], "change_of_zero_point_energy_on_adsorption_eV": 0.09}, "other_relaxed_structures": [{"binding": "It is bonded to 3 Cu of the surface, in a hollow with an atom of the next layer beneath it.", "closest_bonds": ["adsorbate N to surface Cu, 1.82 Å", "adsorbate N to surface Cu, 1.82 Å"], "energy_from_the_same_zero_eV": -3.51}], "structure": {"about": "In Å, from the slab's nearest atom, with z along the outward normal.", "cell_ang": [[10.07, 0.0, 0.0], [-5.035, 8.721, 0.0], [0.0, 0.0, 23.0]], "adsorbate": ["N 1.33 -0.77 0.97"], "nearest_atoms_of_the_slab": ["Cu 0.00 0.00 0.00", "Cu 1.32 -2.30 -0.01", "Cu 2.65 0.01 -0.01", "Cu 3.87 -2.23 -0.11", "Cu 1.33 2.18 -0.10", "Cu -1.22 -2.24 -0.10", "Cu 0.08 -1.49 -2.10", "Cu 1.33 0.68 -2.10", "Cu 2.58 -1.49 -2.11", "Cu 2.59 -4.42 -0.11"]}}, "as_the_other_functionals_relaxed_it": {"rev-vdW-DF2": {"lattice_longer_by_percent": 1.3, "bond_from_its_N_to_Cu_ang": 1.83}, "vdW-DF2": {"lattice_longer_by_percent": 5.4, "bond_from_its_N_to_Cu_ang": 1.87}, "RPBE": {"lattice_longer_by_percent": 3.2, "bond_from_its_N_to_Cu_ang": 1.85}}, "orbital_levels_from_the_vacuum_eV": {"about": "An empty level within 1.2 eV of the vacuum is left out.", "r²SCAN+rVV10": {"free_adsorbate": {"highest_filled": -8.85, "lowest_empty": -3.11}}}, "runs_below": "They are those on the slab with its adsorbate, and any that ran out of memory. The references' had like inputs, and are left out with their warnings. The first steps were stopped after six on purpose, which the DFT code can call a failure.", "run_times": ["relaxations with a learned potential, and not DFT (65 atoms): 5 s on one shared H100.", "search for poses with the learned potential PET-MAD-S 1.6.0 and D3 (65 atoms): 317 s on 16 vCPUs (AMD EPYC).", "r²SCAN+rVV10 first steps from several poses in the DFT code (65 atoms): 491 s on 8 vCPUs (AMD EPYC).", "r²SCAN+rVV10 forces at displaced structures, for vibrations, in the DFT code (65 atoms): 1,228 s on 8 vCPUs (AMD EPYC).", "r²SCAN+rVV10 single point (65 atoms): 1,072 s on 16 vCPUs (AMD EPYC).", "r²SCAN+rVV10 single point (65 atoms): 594 s on 8 vCPUs (AMD EPYC).", "rev-vdW-DF2 relaxation (65 atoms): 78 s on 8 vCPUs (AMD EPYC).", "rev-vdW-DF2 single point (65 atoms): 98 s on 8 vCPUs (AMD EPYC).", "vdW-DF2 relaxation (65 atoms): 148 s on 8 vCPUs (Intel Xeon).", "vdW-DF2 single point (65 atoms): 80 s on 16 vCPUs (AMD EPYC).", "RPBE relaxation (65 atoms): 100 s on 8 vCPUs (Intel Xeon).", "RPBE single point (65 atoms): 82 s on 16 vCPUs (AMD EPYC)."]}